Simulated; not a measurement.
{"formula": "Cr3Ir", "space_group": "Pm-3n", "property": "sound speeds, the Debye temperature, and rough estimates of the thermal conductivity", "method": {"name": "Christoffel's equation for sound, starting from the crystal as relaxed in r²SCAN+rVV10", "program": "dft", "run_in": "r²SCAN+rVV10", "by_quantity": ["Debye temperature, longitudinal speed of sound, transverse speed of sound: r²SCAN+rVV10, from the elastic constants"], "in_general": "The elastic constants, from strained cells in the ground state's own method, give the speeds and the Debye temperature. Cahill's model gives the conductivity of a glass, and Slack's formula a rough one for the crystal, with no scattering calculated and the anharmonicity guessed from Poisson's ratio. In our test on 51 measured crystals, with r²SCAN's elastic constants, Slack's was typically off by a factor of 2.6, either way. The ground state's own program gives the stresses. Our own scripts fit the elastic constants to them, and apply the published formulas."}, "structure": {"cell": {"a": 4.695}, "sites": [["Cr", "6c", 0.25, 0, 0.5], ["Ir", "2a", 0, 0, 0]], "relaxed_in": "r²SCAN+rVV10", "starting_structure": "a measured one from the Crystallography Open Database"}, "values": {"longitudinal_sound_speed_of_a_polycrystal_in_km/s": 5.48, "shear_sound_speed_of_a_polycrystal_in_km/s": 3.17, "Debye_mean_of_the_sound_speeds_in_km/s": 3.51, "highest_sound_speed_in_any_direction_in_km/s": 5.81, "lowest_sound_speed_in_any_direction_in_km/s": 2.92, "acoustic_impedance_of_a_polycrystal_in_MRayl": 61.2, "Debye_temperature_from_the_elastic_constants_in_K": 445, "least_lattice_thermal_conductivity_at_300_K_by_Cahill's_model_in_W/(m_K)": 1.04, "lattice_thermal_conductivity_at_300_K_by_Slack's_formula_in_W/(m_K)": null}, "notes_on_the_results": {"notes": ["Sound, from the elastic constants by the DFT code's r²SCAN+rVV10: in a polycrystal 5.48 km/s lengthwise and 3.17 in shear, from a bulk modulus of 185 GPa, a shear modulus of 112 GPa and a density of 11.17 g/cm³. Its acoustic impedance is 61.2 MRayl.", "The three waves' speeds in km/s are 5.81, 2.92 and 2.92 along a. Over all directions they range from 2.92 to 5.81.", "Debye temperature: 445 K, from a mean speed of 3.51 km/s, which is over the single crystal's directions and weights the slowest waves most.", "Cahill's model gives 1.04 W/(m K) at 300 K for the conductivity that its lattice would have as a glass, which is roughly the least that it could have.", "In r²SCAN+rVV10 it is a metal, whose electrons carry and scatter heat, so Slack's estimate is left out."]}, "run_times": {"this_calculation": ["r²SCAN+rVV10 relaxation in a fixed cell for the elastic constants, 5 runs (8 atoms, 15×15×15 k-mesh, spin-polarised): from 89 s (1 step) to 22 min (5 steps) on 16 vCPUs, summing to 57 min."]}}